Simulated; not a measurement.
{"property": "capture of carriers at a defect's level", "host": "germanium", "formula": "Ge", "space_group": "Fd-3m", "defect": "a vacancy of Ge next to an interstitial O", "symbol": "v_Ge–O_i", "level": "(0/-1)", "series": ["Capture at the levels of v_Ge–O_i in germanium", "Capture at the (0/-1) level of v_Ge in germanium, alone and with a neighbouring defect", "Capture at the (0/-1) level of O_i in germanium, alone and with a neighbouring defect"], "method": "Every value is calculated by DFT, and not measured, in our plane-wave PAW DFT code. Each is under its method's name: the screened hybrid HSE06; DD-r²SCAN, which is r²SCAN with a share of 1/ε∞ = 0.065 of unscreened exact exchange; the middle-range hybrid HISS; or plain r²SCAN, whose gap is too narrow. The cell has 216 sites, on the measured lattice (at 298 K, doi:10.1107/S0021889875010965), with a shifted 2×2×2 k-mesh and smooth cutoffs centred on 510 eV (HSE06 and HISS) and 540 eV (DD-r²SCAN and r²SCAN). The defect's runs and the band edges take large frozen cores for Ge. Each charge's start came from a search of many sites, shapes and spins in r²SCAN and HSE06, on an earlier build. HSE06 relaxed those starts. To find two states that a downhill path joins, one charge's structure is then given the other charge and relaxed. Each method relaxed both states at those spins, and followed each along the line through the minima, with closed shells kept unpolarised. Lower electronic states were searched for at both minima's structures, and not at the other points. The points take a looser SCF tolerance than the default, which moved a test's energy by under 0.2 meV. Where the carrier leaves its orbital on the defect, the difference of the two curves is extended as a straight line. Levels have Kumagai and Oba's correction (Phys. Rev. B 89, 195205), and count from that method's own band edges. Cross-sections follow Alkauskas, Yan and Van de Walle (Phys. Rev. B 90, 075202), on each method's anharmonic curves. All take HSE06's electron–phonon coupling with the bands within 26 meV of the edge, uncorrected for the cell's charge, and a point charge's Sommerfeld factor at HSE06's harmonic mean mass. That analysis is by our own code. There is no spin–orbit coupling, dispersion term, vibrational entropy or narrowing of the gap by vibrations.", "lab_check": {"result": "This kind missed most of the marks that were set before it was compared with measurements. Only its levels passed. The figures are HSE06's, mostly for Si, Ge and GaN, and no gate oxide or silicon nitride was checked.", "levels": "Passed in HSE06 and DD-r²SCAN, and missed in the other two. 55 of 57 were found, and missed by 0.13 eV on average (10% of the gap), and by up to 0.67. DD-r²SCAN's missed by 0.13, HISS's by 0.18 and r²SCAN's by 0.28. Differences within a host missed by 0.14 eV, which is 90% of their mean size, though those over 0.2 eV had the right sign in 93% of pairs. The only three in oxides (Ga₂O₃ and ZnO) were all about 0.4 eV too shallow (34 to 71% of their depth). HSE06's gaps of GaN and AlN are 8% too narrow, and the other hybrids' 5 to 16% too wide. Oxides' gaps may be further off.", "relaxation_energies": "Missed. 20 were too large by 0.17 eV on average (53% of the measured mean), as an offset and not a factor, and the other hybrids' were larger still. In GaN about 0.07 eV of that comes from how the measured ones are defined. Changes within a host were good to 28%, and those over 0.1 eV had the right sign in 96% of pairs. Ten phonon energies were 37% too low, largely as they leave out the ions beyond the cell.", "light": "Missed. All 16 energies were too low, by 0.45 eV on average (17%; DD-r²SCAN's missed by 12% and HISS's by 11%) and by up to 1.3 in ZnO, though changes over 0.2 eV within a host all had the right sign. Ten widths in GaN were within 11% on average, but their order was unreliable.", "cross_sections": "Missed badly. 30 of 44 got a value. The 16 that release under three times their relaxation energy were off by a median factor of 10, and by up to 10⁵. The other 14 were off by a median factor of about 6,000, and by up to 10¹⁰ or more, nearly all too low, as were all 7 at attractive centres.", "barriers": "Missed. The cross-sections' own had a value for only 11, which missed by 0.02 eV on average, or as much as their size. Of the 16 classical barriers on the curves, 8 were under 0.1 eV, and the rest were 0.12 to 2.3 eV. So a high barrier or a small cross-section here doesn't show that the real capture is slow."}, "known_error": "A random sample, of 69 levels of 25 defects, was repeated in HSE06 in a cell about twice as large, at one k-point. In gaps over 2 eV the levels moved by 0.3% of the gap on average, the relaxation energies by 1.5% of their mean and the barriers by 5% of theirs. In narrower gaps those were 1.3%, 7% and 27%, the last mostly in a few cases. Cross-sections typically moved under twofold, but at worst by over 10⁵ (in Ge). By the later, fuller set of those repeats, about one in nine distances between the minima, and one in seven Huang–Rhys factors, moved by 10% or more. Searching 26 crossings in all coordinates changed their barriers by about 20% of their mean, and lowered 5 by over 0.1 eV. In a small cell, VASP's HSE06 repeated 172 sums of the two relaxation energies to 0.3% of their mean in the wider gaps, and to 0.5% in the narrower. In one more it ended in another electronic state, and was 55% higher. A barrier that rests on an extended curve is rough. Searching 61 defects again, with three times the random moves, found a lower state at 7 of their 183 stable charges (4%).", "definitions": "Q is the mass-weighted distance along the straight line from the higher charge's minimum (x = 0) to the lower's (x = 1). A charge's relaxation energy is its energy at the other's structure above its own minimum. Its phonon energy is from the cell's curvature along Q about that minimum, and its Huang–Rhys factor counts the phonons in its relaxation. A barrier on the curves is the least classical energy at which the two states meet, with the carrier at its band's edge. Tunnelling or a crossing off the line can make a real activation energy far lower, and a repulsive centre's field adds to it. Marcus's is (released − λ)²/4λ, for the mean relaxation energy λ, where the two are within twofold. A capture is inverted if it releases more than the final charge's relaxation energy. Light's energies are vertical ones, between the level and that band's edge. They're given where they lie in the gap and both charges keep the carrier on the defect, and don't show that it glows. A width is at half height, for a Gaussian. It takes one vibration along the line for all those in the cell, and so is narrower than they would give wherever soft and stiff ones both take part. A cross-section is for direct capture by many phonons alone, into one final structure, and is the coefficient over √(3kT/m), with the density-of-states mass. It leaves out capture through excited or hydrogen-like states, other vibrations, Auger capture and light, so a real one can be far larger. The carrier is taken to be in its band, though many oxides trap holes by themselves. A host's atom between the sites, with an empty site beside it, has sometimes just swung aside by about 1 Å, with its bonds whole. A small v is a vacancy.", "notes_with_values_in_HSE06_unless_they_name_another_method": ["Some of these results are doubtful; see the notes after them."], "band_gap_eV": {"HSE06": 0.79, "DD-r²SCAN": 0.7, "HISS": 1.06, "r²SCAN": 0.45}, "level_above_valence_band_eV": {"HSE06": 0.33, "DD-r²SCAN": 0.25, "HISS": 0.44, "r²SCAN": 0.15}, "distance_between_the_minima_u½Å": {"HSE06": 2.83, "DD-r²SCAN": 2.38, "HISS": 2.75, "r²SCAN": 2.12}, "longest_move_of_an_atom_Å": {"HSE06": 0.13, "DD-r²SCAN": 0.11, "HISS": 0.13, "r²SCAN": 0.09}, "states": [{"charge": 0, "net_spin_μB": 0, "structure_in_HSE06": "One O lies 0.97 Å from a 4-fold site of Ge, with 2 Ge at 1.84 Å.", "relaxation_energy_eV": {"HSE06": 0.11, "DD-r²SCAN": 0.08, "HISS": 0.12, "r²SCAN": 0.06}, "phonon_energy_meV": {"HSE06": 11, "DD-r²SCAN": 11, "HISS": 12, "r²SCAN": 11}, "Huang_Rhys_factor": {"HSE06": 9.9, "DD-r²SCAN": 7.3, "HISS": 10.0, "r²SCAN": 5.5}}, {"charge": -1, "net_spin_μB": 1, "structure_in_HSE06": "One O lies between the sites, with 2 Ge at 1.82 Å. A 4-fold site of Ge is empty, 1.07 Å from the O.", "relaxation_energy_eV": {"HSE06": 0.11, "DD-r²SCAN": 0.09, "HISS": 0.12, "r²SCAN": 0.07}, "phonon_energy_meV": {"HSE06": 11, "DD-r²SCAN": 12, "HISS": 12, "r²SCAN": 12}, "Huang_Rhys_factor": {"HSE06": 10.0, "DD-r²SCAN": 7.9, "HISS": 11.0, "r²SCAN": 6.3}}], "electron_capture": {"reaction": "v_Ge–O_i(0) + e⁻ → v_Ge–O_i(-1)", "centre": "neutral", "energy_released_eV": {"HSE06": 0.46, "DD-r²SCAN": 0.46, "HISS": 0.63, "r²SCAN": 0.3}, "barrier_rests_on_an_extended_curve_in": "HSE06, DD-r²SCAN and r²SCAN", "barrier_on_the_curves_eV": {"HSE06": 0.31, "DD-r²SCAN": 0.38, "HISS": 0.61, "r²SCAN": 0.16}, "Marcus's_barrier_eV": {"HSE06": 0.28, "DD-r²SCAN": 0.39, "HISS": 0.51, "r²SCAN": 0.2}, "emitted_light_eV": {"HSE06": 0.35, "DD-r²SCAN": 0.37, "HISS": 0.5, "r²SCAN": 0.22}, "its_width_at_0_K_eV": {"HSE06": 0.08, "DD-r²SCAN": 0.08, "HISS": 0.09, "r²SCAN": 0.07}, "absorbed_light_that_frees_the_carrier_eV": {"HSE06": 0.57, "DD-r²SCAN": 0.54, "HISS": 0.75, "r²SCAN": 0.36}, "doubts_on_the_cross_section": "In HSE06 the capture releases over three times its relaxation energy, where one vibration gives far too little, and other routes usually take over.", "direct_multiphonon_cross_section_at_300_K_cm²": {"HSE06": 5.9e-19, "DD-r²SCAN": 8.2e-20, "HISS": 1.5e-22, "r²SCAN": 5.6e-17}, "its_range_among_the_hybrids_in_decades": 3.6, "in_HSE06": {"coupling_eV_per_u½Å": 0.012, "coupling_taken_at": "v_Ge–O_i(0)", "Sommerfeld_factor_at_300_K": 1.0, "coefficient_at_300_K_cm³_per_s": 1.5e-11, "cross_section_cm²": {"150 K": 9.2e-22, "450 K": 1e-17}, "its_activation_energy_near_300_K_eV": 0.21}}, "hole_capture": {"reaction": "v_Ge–O_i(-1) + h⁺ → v_Ge–O_i(0)", "centre": "attractive", "energy_released_eV": {"HSE06": 0.33, "DD-r²SCAN": 0.25, "HISS": 0.44, "r²SCAN": 0.15}, "barrier_rests_on_an_extended_curve_in": "HSE06, DD-r²SCAN, HISS and r²SCAN", "barrier_on_the_curves_eV": {"HSE06": 0.12, "DD-r²SCAN": 0.09, "HISS": 0.27, "r²SCAN": 0.04}, "Marcus's_barrier_eV": {"HSE06": 0.11, "DD-r²SCAN": 0.07, "HISS": 0.2, "r²SCAN": 0.03}, "emitted_light_eV": {"HSE06": 0.22, "DD-r²SCAN": 0.16, "HISS": 0.31, "r²SCAN": 0.09}, "its_width_at_0_K_eV": {"HSE06": 0.08, "DD-r²SCAN": 0.07, "HISS": 0.09, "r²SCAN": 0.05}, "absorbed_light_that_frees_the_carrier_eV": {"HSE06": 0.44, "DD-r²SCAN": 0.34, "HISS": 0.56, "r²SCAN": 0.22}, "doubts_on_the_cross_section": "In HSE06 the capture releases over three times its relaxation energy, where one vibration gives far too little, and other routes usually take over. An attractive centre often captures much faster through its hydrogen-like states.", "direct_multiphonon_cross_section_at_300_K_cm²": {"HSE06": 2.7e-15, "DD-r²SCAN": 6.7e-15, "HISS": 3.1e-17, "r²SCAN": 3.2e-14}, "its_range_among_the_hybrids_in_decades": 2.3, "in_HSE06": {"coupling_eV_per_u½Å": 0.014, "coupling_taken_at": "v_Ge–O_i(0)", "Sommerfeld_factor_at_300_K": 3.2, "coefficient_at_300_K_cm³_per_s": 5.1e-08, "cross_section_cm²": {"150 K": 2.2e-16, "450 K": 6.6e-15}, "its_activation_energy_near_300_K_eV": 0.07}}, "agreement_between_methods": {"the_level_lies": {"in the gap's lower half": "HSE06, DD-r²SCAN, HISS and r²SCAN"}, "the_lower_barrier_on_the_curves_is": {"the hole's": "HSE06, DD-r²SCAN, HISS and r²SCAN"}, "the_electron's_capture_is": {"inverted": "HSE06, DD-r²SCAN, HISS and r²SCAN"}, "the_hole's_capture_is": {"inverted": "HSE06, DD-r²SCAN, HISS and r²SCAN"}, "range_of_λ_among_the_hybrids_as_percent_of_its_mean": 33}, "atoms_in_HSE06": {"orbital_that_takes_the_carrier": "By Löwdin's projections at x = 0.5 and one k-point, which can make like atoms differ, it has 20% on Ge3 (mostly p) and 20% on Ge4 (mostly p), and 19% on the half of the atoms that is furthest from the defect.", "bonds_and_near_distances_that_change_most_Å_from_0_to_-1": ["Ge4–Ge6 2.590 → 2.540", "Ge3–Ge5 2.589 → 2.541", "Ge5–Ge7 2.523 → 2.485", "Ge8–Ge6 2.523 → 2.485", "Ge7–Ge9 2.495 → 2.471", "Ge8–Ge10 2.494 → 2.471"], "columns": "atom | place at x = 0, in Å from the defect's middle | move to x = 1, in Å | moments at x = 0 and 1, in μB", "nearest_atoms": ["O1 | 0.00 0.00 0.00 | 0.01 0.10 0.01 | 0.00 0.03", "Ge1 | 1.23 0.61 -1.23 | 0.01 0.01 -0.01 | 0.00 0.01", "Ge2 | -1.23 0.61 1.23 | -0.01 0.01 0.01 | 0.00 0.01", "Ge3 | -1.09 -2.45 -1.09 | -0.05 0.11 -0.05 | 0.00 0.18", "Ge4 | 1.09 -2.45 1.09 | 0.05 0.11 0.05 | 0.00 0.19", "Ge5 | -2.62 -1.03 -2.62 | -0.06 -0.02 -0.06 | 0.00 0.06", "Ge6 | 2.63 -1.03 2.63 | 0.07 -0.02 0.07 | 0.00 0.06", "Ge7 | -4.13 -2.38 -4.13 | -0.04 0.00 -0.04 | 0.00 0.03", "Ge8 | 4.14 -2.37 4.14 | 0.04 0.00 0.04 | 0.00 0.03", "Ge9 | -5.60 -0.98 -5.60 | -0.03 0.00 -0.03 | 0.00 0.02", "Ge10 | 5.60 -0.98 5.60 | 0.03 0.00 0.03 | 0.00 0.02"]}, "curves_in_HSE06": {"columns": "x | Q in u½Å | the cell's energy in eV above its own minimum, of v_Ge–O_i(0) | of v_Ge–O_i(-1). Brackets mark a point that the curve leaves out, as one charge's electrons are changing their state there or before it, and a dash one that wasn't obtained.", "points": ["-4.55 | -12.86 | 2.617 | –", "-3.39 | -9.57 | 1.410 | –", "-2.25 | -6.37 | 0.609 | (1.122)", "-1.12 | -3.16 | 0.146 | 0.504", "0.00 | 0.00 | 0.000 | 0.113", "0.25 | 0.71 | 0.007 | 0.063", "0.50 | 1.41 | 0.028 | 0.028", "0.75 | 2.12 | 0.062 | 0.007", "1.00 | 2.83 | 0.108 | 0.000", "2.11 | 5.97 | (0.443) | 0.139", "3.32 | 9.38 | (0.950) | 0.584", "4.69 | 13.25 | – | 1.322", "6.40 | 18.07 | – | 2.718"]}, "host_crystal": {"primitive_cell_Å": ["0.0000 2.8289 -2.8289", "-2.8285 -2.8288 0.0000", "0.0000 2.8289 2.8289"], "supercell_matrix": [[3, 6, 3], [3, 0, 3], [3, 0, -3]], "nearest_image_Å": 17, "means_over_directions_in_HSE06": {"optical_permittivity": 15.36, "static_permittivity": 15.4}, "masses_of_one_band_and_valley_in_HSE06": {"electron": {"density_of_states": 0.21, "harmonic_mean": 0.12}, "hole": {"density_of_states": 0.39, "harmonic_mean": 0.077}}}, "notes_on_the_results": {"notes_with_values_in_HSE06_unless_they_name_another_method": ["In r²SCAN part of the carrier's orbital lies far from the defect's middle, so its values may depend on the cell's size."]}, "run_times": ["HSE06 relaxation and search for lower electronic states in our DFT code, 3 runs (216 atoms): 51 to 89 s each on one H100.", "HSE06 in our DFT code: both charges' relaxations, the points of both curves, and the searches for lower electronic states (216 atoms): 638 s on one H100.", "HSE06 relaxation of the perfect supercell, and band edges in the primitive cell, in our DFT code (216 atoms): 19 s on one H200.", "HSE06 electron–phonon couplings with the band edges in our DFT code (216 atoms): 187 s on one H100.", "DD-r²SCAN in our DFT code: both charges' relaxations, the points of both curves, and the searches for lower electronic states (216 atoms): 891 s on one H100.", "DD-r²SCAN relaxation of the perfect supercell, and band edges in the primitive cell, in our DFT code (216 atoms): 22 s on one H200.", "HISS in our DFT code: both charges' relaxations, the points of both curves, and the searches for lower electronic states (216 atoms): 924 s on one H100.", "HISS relaxation of the perfect supercell, and band edges in the primitive cell, in our DFT code (216 atoms): 33 s on one H200.", "r²SCAN in our DFT code: both charges' relaxations, the points of both curves, and the searches for lower electronic states (216 atoms): 4,521 s on 32 vCPUs (Intel Xeon).", "r²SCAN relaxation of the perfect supercell, and band edges in the primitive cell, in our DFT code (216 atoms): 107 s on 32 vCPUs (AMD EPYC)."]}